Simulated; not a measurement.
{"formula": "HfTi3C2As2", "space_group": "P3m1", "property": "electric field gradients and quadrupole couplings", "method": {"name": "r²SCAN", "program": "dft", "known_error": "In our tests on 74 crystals, 83 quadrupole couplings of various elements lay typically 10% from the measured ones, and within 25% four times in five, though small ones can be far off."}, "notes": ["The gradients are for atoms at rest. Vzz is the tensor's principal value of largest size. A coupling is the size of eQVzz/h, for the isotope's tabulated quadrupole moment Q (Stone, IAEA, INDC(NDS)-0833, 2021). A site's number counts its element's sites in the structure's order.", "Spin–orbit coupling is left out, which can move the gradients at and beside Hf. In our tests it moved some heavy elements' by next to nothing, and Bi's in Bi₂Se₃ by over half."], "values": {"sites": {"Hf": {"Vzz_1e21_V_per_m2": 1.55, "asymmetry": 0.0, "isotope": "177Hf", "quadrupole_coupling_size_MHz": 126, "highest_NQR_line_MHz": 27.0}, "Ti1": {"Vzz_1e21_V_per_m2": -0.33, "asymmetry": 0.0, "isotope": "49Ti", "quadrupole_coupling_size_MHz": 1.98, "highest_NQR_line_MHz": 0.425}, "Ti2": {"Vzz_1e21_V_per_m2": -0.42, "asymmetry": 0.0, "isotope": "49Ti", "quadrupole_coupling_size_MHz": 2.49, "highest_NQR_line_MHz": 0.534}, "Ti3": {"Vzz_1e21_V_per_m2": -0.62, "asymmetry": 0.0, "isotope": "49Ti", "quadrupole_coupling_size_MHz": 3.69, "highest_NQR_line_MHz": 0.79}, "C1": {"Vzz_1e21_V_per_m2": 0.16, "asymmetry": 0.0}, "C2": {"Vzz_1e21_V_per_m2": 0.22, "asymmetry": 0.0}, "As1": {"Vzz_1e21_V_per_m2": -8.74, "asymmetry": 0.0, "Vzz_axis": "along c", "isotope": "75As", "quadrupole_coupling_size_MHz": 65.7, "highest_NQR_line_MHz": 32.9}, "As2": {"Vzz_1e21_V_per_m2": -6.96, "asymmetry": 0.0, "Vzz_axis": "along c", "isotope": "75As", "quadrupole_coupling_size_MHz": 52.3, "highest_NQR_line_MHz": 26.2}}}, "structure": {"cell": {"a": 3.278, "c": 11.977}, "sites": [["Hf", "1a", 0, 0, 0], ["Ti", "1a", 0, 0, 0.3129], ["Ti", "1b", "1/3", "2/3", 0.5011], ["Ti", "1b", "1/3", "2/3", 0.8006], ["C", "1c", "2/3", "1/3", 0.4067], ["C", "1c", "2/3", "1/3", 0.8954], ["As", "1a", 0, 0, 0.6507], ["As", "1b", "1/3", "2/3", 0.1641]], "relaxed_in": "r²SCAN", "starting_structure": "a calculated one from the Open Quantum Materials Database"}, "ground_state": {"method": "r²SCAN", "program": "dft", "energy_above_hull_meV_per_atom": 39, "magnetic_order": "none"}, "notes_on_the_results": {"notes": ["By Löwdin's projections, As1's p orbital along the axis of Vzz holds 1.37 electrons, and the two across it 1.23 each on average; As2's p orbital along the axis of Vzz holds 1.35 electrons, and the two across it 1.22 each on average. These counts move charge from anions to cations, so they compare only between sites with like neighbours, and to about 0.03 electron. In our tests an imbalance of under 0.2 electron followed the gradient poorly.", "At Hf, Ti1, Ti2, Ti3, C1 and C2, a coarser mesh of k-points may change the gradient by up to a quarter, or by 0.04 × 10²¹ V/m² where it is small."]}, "run_times": {"this_property": ["r²SCAN single point with electric field gradients (8 atoms, 4,375 k-points): 31 s on 16 vCPUs (AMD EPYC).", "r²SCAN single point with electric field gradients (8 atoms, 1,764 k-points): 62 s on 4 vCPUs (AMD EPYC).", "r²SCAN single point (8 atoms, 972 k-points): 41 s on 4 vCPUs (AMD EPYC).", "Together these used 15 vCPU-minutes."]}}